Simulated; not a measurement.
{"formula": "BaAu2Ga", "space_group": "Pmmn", "property": "Bader charges", "method": {"name": "r²SCAN, with Bader's analysis of the density", "program": "our DFT code", "known_error": "In our tests on over 100 crystals, our DFT code's and VASP's mean charges of an element differed by 0.01 e in the median, and by about 0.3 e at most, in perchlorates, where our DFT code's match a calculation with all the electrons."}, "notes": ["A Bader charge is not an oxidation state: in a salt it's usually smaller, and in an alloy it also counts how the atoms share the space.", "Our own script averages the atoms' charges, and gives any maximum of the density on a bond between two like atoms of a non-metal or metalloid to those atoms.", "Electrons between the atoms, as in an electride, count as an atom's unless the density has a maximum there.", "The values leave out spin–orbit coupling."], "structure": {"origin_choice": 2, "cell": {"a": 4.636, "b": 7.111, "c": 6.234}, "sites": [["Ba", "2a", 0.25, 0.25, 0.1244], ["Au", "4e", 0.25, 0.044, 0.6291], ["Ga", "2b", 0.25, 0.75, 0.3552]], "relaxed_in": "r²SCAN", "starting_structure": "a calculated one from the Open Quantum Materials Database"}, "values": {"mean_charges_e": {"Ba": 1.34, "Au": -0.82, "Ga": 0.29}, "mean_basin_volumes_Å3": {"Ba": 28.1, "Au": 27.3, "Ga": 20.1}}, "ground_state": {"method": "r²SCAN", "program": "our DFT code", "energy_above_hull_meV_per_atom": 88, "magnetic_order": "none"}, "run_times": {"this_property": ["Our DFT code, r²SCAN single point with Bader charges (8 atoms, 420 k-points): 32 s on 4 vCPUs (Intel Xeon)."]}}